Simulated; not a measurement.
{"fragment": "Ta((CH3)3CN)", "formula": "TaC4H9N", "face": "Al₃Ta(110)", "about": "Part of a network of reactions for the thermal atomic layer deposition of Al3Ta on itself. The slab was cut from the crystal at rev-vdW-DF2's lattice (a = 3.846, c = 8.550 Å), and is 8.1 Å thick, with its lowest 57% of atoms held and Al outermost. In rev-vdW-DF2 it had the lowest surface energy of 23 endings of 9 low-index faces that aren't polar, each in its smallest cell, at chemical potentials midway between those of the film's equilibria with its two neighbouring solids. In rev-vdW-DF2's tests of this slab with Cl, CO and an adatom, a finer k-mesh than the energies' moved an energy of adsorption by up to 0.01 eV (0.7%), a wider cell (where the site was the same) by 0.01 eV (0.6%), and more held layers by 0.04 eV (2.3%), where the percentages are of those energies' mean size.", "method": "Plane-wave PAW DFT. rev-vdW-DF2 made the structures and vibrations, from starts that learned potentials proposed, and r²SCAN+rVV10, optB88-vdW and RPBE are single points on those structures. optB88-vdW is close kin to rev-vdW-DF2, so their agreement shows little, and RPBE has no dispersion, so it binds large fragments too weakly. A star marks what is adsorbed. Each fragment is alone in its cell on a clean face, where a film that grows is crowded and rough. Energies are electronic, with no zero-point energy unless they say so. The slab is Al66Ta18, with its lowest 48 atoms held, in a cell of 1.40 nm² by 27.5 Å, with a dipole correction. Its k-mesh is 2×2 shifted for structures and 3×3 for energies, which are extrapolated from a Gaussian smearing of 0.2 eV. Each energy had a search for lower electronic states. rev-vdW-DF2's also tested for a magnet, and the other methods have spin only where it found one. Free molecules and solids were relaxed in rev-vdW-DF2 too, in cells and meshes of their own, and each method has one cutoff for them and the slab. Atoms count as bonded within 1.22 times the sum of their covalent radii plus 0.1 Å, and hollows of different stacking aren't told apart. Wavenumbers are with the slab held still, so by the reduced mass the stretch of a bond to one of its atoms is too low, by up to about half where that atom is much the lighter.", "search": "The learned potential PET-MAD relaxed 112 starts, which were made by docking it at random sites. It then tried 96 changes to the lowest. Another learned potential relaxed 144 more starts. DFT relaxed 5 of the proposed structures.", "known_errors": ["Against 9 binding energies of H, O and small molecules on Ru, Rh and Ir, derived from measurements, the mean absolute error was 0.33 eV (29% of the mean size) in rev-vdW-DF2, 0.49 (43%) in r²SCAN+rVV10, 0.33 (29%) in optB88-vdW and 0.29 (25%) in RPBE. In rev-vdW-DF2, all of them were too strong. RPBE's error is mostly that of NH₃ and two alkanes, which it binds too weakly or not at all. In rev-vdW-DF2, 7 differences between them of over 0.2 eV (0.61 on average) were 25% off, and 100% had the right sign. So rev-vdW-DF2 missed our pass mark (0.2 eV and 25%, with differences under 50% off and 85% right in sign). Trends between faces are barely tested. No measured case had a halogen, a precursor or a large ligand, or was on Mo or a compound.", "In all 26 whole reactions that were checked against tabulated enthalpies (of metal halides, carbonyls and RuO₄), all four methods put the way from the gaseous precursor to the film too far uphill, by a mean 1.6 to 1.9 eV a molecule (47% to 57% of the mean size). Their spread doesn't show this error, and how it's shared among the steps is unknown.", "A random 75 early fragments were searched again, about three times as hard and from another seed. In rev-vdW-DF2 that found a state over 0.1 eV lower (3% of a mean formation energy) in 6 of them, by at most 0.8 eV. The larger ones among them had had about 50 to 65 starts on PET-MAD, where later ones have 112."], "formation_energy_eV": {"reaction": "Ta(solid) + 4 CH4(g) + NH3(g) → Ta((CH3)3CN)* + 5 H2(g)", "rev-vdW-DF2": 3.01, "r²SCAN+rVV10": 3.49, "optB88-vdW": 2.83, "RPBE": 4.32, "range": "1.49 eV, 44% of their mean size (0.66 eV without RPBE)", "signs": "agree"}, "in_rev-vdW-DF2": {"bonded": "Ta to 5 Al and 1 Ta; N to 1 Al", "bonds_to_the_slab_Å": {"Ta1–Ta(s)": [2.6], "Ta1–Al(s)": [2.72, 2.8, 2.82, 2.84, 3.36], "N15–Al(s)": [1.93]}, "own_bonds_Å": {"C2–C6": 1.54, "C6–C7": 1.54, "C6–C11": 1.54, "Ta1–N15": 1.94, "C6–N15": 1.47}, "bader_charge_e": -0.84, "bader_charges_e": {"Ta1": 0.32, "C2": 0.02, "C6": 0.38, "C7": 0.02, "C11": 0.01, "N15": -1.5}, "work_function_eV": {"clean": 4.01, "with_it": 3.81}, "d_band_centre_of_the_bonded_atoms_when_clean_eV": 0.47, "largest_move_of_a_slab_atom_Å": 0.31, "poses_and_their_eV_above_it_on_the_structures_mesh": [["Ta to 5 Al and 1 Ta; N to 2 Al", 0.0], ["Ta to 5 Al and 1 Ta; N to 1 Al", 0.0]], "structure_Å": "Ta1 0.00 0.00 1.23; C2 1.44 -3.18 3.44; H3 1.76 -3.52 4.44; H4 0.36 -3.36 3.33; H5 1.97 -3.78 2.68; C6 1.76 -1.68 3.26; C7 3.27 -1.45 3.40; H8 3.62 -1.70 4.41; H9 3.83 -2.09 2.69; H10 3.52 -0.40 3.19; C11 1.02 -0.86 4.33; H12 -0.07 -1.02 4.25; H13 1.23 0.21 4.20; H14 1.33 -1.15 5.35; N15 1.31 -1.25 1.93; Ta(s) 0.22 0.01 -1.36; Al(s) -2.49 0.12 -1.02; Al(s) 1.61 -2.05 0.21; Al(s) -1.23 2.34 0.26; Al(s) -1.25 -2.13 0.09; Al(s) 1.49 2.16 0.13"}, "run_times": ["a search for a fragment's poses with the learned potential PET-MAD (99 atoms): 935 s on 16 vCPUs (AMD EPYC).", "relaxations with a learned potential, and not DFT (99 atoms): 19 s on one shared H100.", "rev-vdW-DF2 relaxation of a slab, 6 runs (84 to 99 atoms): 35 to 1,593 s each on 16 vCPUs (AMD EPYC, Intel Xeon).", "rev-vdW-DF2 single point on a slab, with a search for lower electronic states, 4 runs (84 to 99 atoms): 17 to 472 s each on 16 vCPUs (AMD EPYC, Intel Xeon).", "r²SCAN+rVV10 single point on a slab, with a search for lower electronic states, 2 runs (84 to 99 atoms): 101 to 731 s each on 16 vCPUs (AMD EPYC, Intel Xeon).", "optB88-vdW single point on a slab, with a search for lower electronic states, 2 runs (84 to 99 atoms): 38 to 202 s each on 16 vCPUs (AMD EPYC, Intel Xeon).", "RPBE single point on a slab, with a search for lower electronic states, 2 runs (84 to 99 atoms): 43 to 53 s each on 16 vCPUs (AMD EPYC).", "rev-vdW-DF2 force constants of an adsorbate by finite differences in the DFT code, 3 runs (99 atoms): 563 to 1,688 s each on 16 vCPUs (AMD EPYC, Intel Xeon)."]}